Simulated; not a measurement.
{"subject": "Segregation of N as an interstitial to the (211) twin boundary of CuAl2 (θ phase)", "series": ["Guests as interstitials at the (211) twin boundary of CuAl2 (θ phase), in which the guest changes", "N as an interstitial at the grain boundaries of CuAl2 (θ phase), in which the boundary changes"], "method": "Plane-wave PAW r²SCAN, at a cutoff of 510 eV, with no spin–orbit coupling, zero-point energy or entropy. The periodic cell has 144 sites and one guest for every 0.74 nm² of the boundary, 8.4 Å from its images. Its size is fixed, and its second boundary, whose atoms are held, is 14.1 Å away. The learned potential PET-MAD proposed forms at the boundary from 66 starts. r²SCAN relaxed 6 of those forms, mostly the likeliest to be lowest. The perfect crystal, in a cell of 96 sites, was searched likewise. Throughout, the perfect crystal included, the guest is an added atom. It may prefer another sort of site, which isn't compared here. A guest beside a vacancy wasn't tried, and a large one may lie lower there. Relaxations ran to 0.015 eV/Å, looser than the program's default, on 5 k-points with a Gaussian smearing of 0.25 eV. Each energy is a single point on 27 k-points, at a smearing of 0.15 eV, with a search for lower electronic states, extrapolated to no smearing. In those the program solves a few k-points and interpolates to the rest, which isn't its default, and the search's trials take a coarser mesh. The other cells' meshes are about as dense. The other methods are such single points on r²SCAN's lowest structures, scaled to their own volume of CuAl2: PBEsol (480 eV, lengths × 1.0011) and RPBE (480 eV, lengths × 1.0199). Neighbours are an element's atoms up to 1.25 times as far as its nearest. A Bader charge is left out where the program warned that the basins are ill-defined. A segregation energy is a form's energy less that of the guest's lowest form in the perfect crystal, so a negative one means that the boundary binds it. Whether the guest would dissolve or precipitate isn't tested.", "known_errors": "In our tests on 6 cases in conducting compounds, twice the area moved the lowest segregation energy by 0.03 eV on average (3% of the mean size, and at most 0.05 eV), and the change in the work of separation by 0.02 eV on average (2% of the mean size, and at most 0.03 eV). Harder searches on other potentials found a form over 0.05 eV lower, in the bulk or at the boundary, in 1 of 20 random cases, and on the faces in 1 of 20. The wider cells were of NiAl, RuAl and TiN, the searches were in those, ZrN and TaN, and neither had a silicide or an antisite. An added guest in a conducting compound has many forms. ", "lab_check": "Too few measurements could be compared to pass or fail our segregation energies in conducting compounds. Against the only one, a loosely measured free energy in NiAl, r²SCAN bound the guest too strongly, by 438% of the measured size.", "clean_boundary": {"method": "r²SCAN", "crystal": "θ phase", "disorientation_deg": 68.16, "energy_J_m2": 0.283, "excess_volume_A": -0.0, "work_of_separation_J_m2": 2.2, "roomiest_hole_radius_A": 2.11, "roomiest_hole_radius_in_the_bulk_A": 1.85, "repeat_in_coincidence_cells": 1, "found_by": "A search of 873 trials on interatomic potentials, ranked by the learned PET-MAD, varied the grains' slide, the boundary's number of atoms and its repeat, at the crystal's composition. r²SCAN relaxed the lowest candidates, and this is the lowest of those that ended soundly, or the simplest that ties with it."}, "in_the_perfect_crystal": [{"form": "interstitial", "r²SCAN": {"nearest_site_of_the_clean_cell_A": 1.8, "guest_to_neighbours_A": {"Al": [1.89, 1.89, 1.89, 1.89]}, "guest_Voronoi_volume_A3": 10.2, "largest_move_of_the_host_A": 0.15}}], "at_the_boundary": [{"form": "interstitial, 0.4 Å from the plane", "such_places_per_nm2": 2.71, "r²SCAN": {"nearest_site_of_the_clean_cell_A": 1.62, "guest_to_neighbours_A": {"Al": [1.84, 1.86, 1.86, 1.92]}, "guest_Voronoi_volume_A3": 10.5, "largest_move_of_the_host_A": 0.25, "guest_Bader_charge_e": -2.55, "segregation_energy_eV": -0.22}}, {"form": "interstitial, 1.6 Å from the plane", "such_places_per_nm2": 2.71, "r²SCAN": {"nearest_site_of_the_clean_cell_A": 1.72, "guest_to_neighbours_A": {"Al": [1.87, 1.89, 1.89, 1.89]}, "guest_Voronoi_volume_A3": 10.4, "largest_move_of_the_host_A": 0.2, "segregation_energy_eV": 0.04}}, {"form": "interstitial, 3.1 Å from the plane", "such_places_per_nm2": 2.71, "r²SCAN": {"nearest_site_of_the_clean_cell_A": 1.72, "guest_to_neighbours_A": {"Al": [1.87, 1.87, 1.88, 1.9]}, "guest_Voronoi_volume_A3": 10.1, "largest_move_of_the_host_A": 0.22, "segregation_energy_eV": 0.09}}, {"form": "interstitial, 1.9 Å from the plane", "such_places_per_nm2": 2.71, "r²SCAN": {"nearest_site_of_the_clean_cell_A": 1.59, "guest_to_neighbours_A": {"Al": [1.84, 1.87, 1.87, 1.89]}, "guest_Voronoi_volume_A3": 10.1, "largest_move_of_the_host_A": 0.43, "segregation_energy_eV": 0.15}}, {"form": "interstitial, 2.7 Å from the plane", "such_places_per_nm2": 2.71, "r²SCAN": {"nearest_site_of_the_clean_cell_A": 1.79, "guest_to_neighbours_A": {"Al": [1.88, 1.89, 1.89, 1.9]}, "guest_Voronoi_volume_A3": 10.2, "largest_move_of_the_host_A": 0.29, "segregation_energy_eV": 0.21}}, {"form": "interstitial, 0.5 Å from the plane", "such_places_per_nm2": 2.71, "r²SCAN": {"nearest_site_of_the_clean_cell_A": 1.5, "guest_to_neighbours_A": {"Al": [1.85, 1.85, 1.93, 2.02]}, "guest_Voronoi_volume_A3": 10.6, "largest_move_of_the_host_A": 0.45, "guest_Bader_charge_e": -2.54, "segregation_energy_eV": 0.58}}], "lowest_form": {"segregation_energy_eV": {"r²SCAN": -0.22, "PBEsol": -0.24, "RPBE": -0.24}, "agreement": "The methods agree on the sign. In r²SCAN, PBEsol and RPBE the boundary binds the guest. They span 0.02 eV, or 8% of the largest."}, "cohesion": {"method": "The cell is parted at the weakest cut that was found for the clean boundary (others may be as weak) by 13 Å of vacuum, with a dipole correction, and relaxed. The change in the work of separation is the guest's energy on the faces less that in its lowest form at the boundary (Rice and Wang's measure), so a positive one strengthens it and a negative one embrittles it. This is ideal brittle parting, with no plasticity, and it matters only as far as the guest gathers there. r²SCAN relaxed 6 of the potential's forms on the faces.", "lab_check": "Too few measurements could be compared to pass or fail our changes to cohesion in conducting compounds. r²SCAN had the right sign for 0 of 2 guests that mechanical tests find to strengthen NiAl's boundaries, or for 2 of 2 with the guest left where the cut finds it. No other compound was checked.", "with_the_guest_in_its_lowest_form_on_or_just_under_either_face": {"form": "added, 2.1 Å beneath the outermost plane of a face that ends in Al and Cu", "r²SCAN": {"guest_to_neighbours_A": {"Al": [1.88, 1.88, 1.9, 1.91]}, "guest_Voronoi_volume_A3": 10.1, "largest_move_of_the_host_A": 0.35, "change_in_work_function_eV": -0.04, "segregation_energy_eV": 0.09}, "change_in_work_of_separation_eV_per_guest": {"r²SCAN": 0.31, "PBEsol": 0.28, "RPBE": 0.21}, "at_this_coverage": {"r²SCAN": {"J_m2": 0.07, "percent_of_the_clean_work": 3.1}}, "agreement": "The methods agree on the sign. In r²SCAN, PBEsol and RPBE it raises the work of separation of the boundary. They span 0.10 eV, or 32% of the largest.", "on_another_form": "In RPBE the change is that of another of r²SCAN's forms there, which lies lower in that method."}, "with_the_guest_left_where_that_cut_finds_it": {"form": "added, 0.4 Å beyond the outermost plane of a face that ends in Al and Cu", "r²SCAN": {"guest_to_neighbours_A": {"Al": [1.8, 1.83, 1.85]}, "largest_move_of_the_host_A": 0.37, "guest_Bader_charge_e": -2.4, "change_in_work_function_eV": 0.21, "segregation_energy_eV": 0.12}, "change_in_work_of_separation_eV_per_guest": {"r²SCAN": 0.34, "PBEsol": 0.3, "RPBE": 0.21}, "at_this_coverage": {"r²SCAN": {"J_m2": 0.07, "percent_of_the_clean_work": 3.4}}, "agreement": "The methods agree on the sign. In r²SCAN, PBEsol and RPBE it raises the work of this parting, which isn't the easiest. They span 0.13 eV, or 38% of the largest."}}, "structure": {"about": "The lowest form at the boundary, relaxed in r²SCAN, in Å, from the guest outwards. The boundary is normal to z.", "cell": [[6.84, -4.802, 0.0], [1.689, 9.603, 0.0], [0.0, 0.0, 28.107]], "atoms": "N 0.00 0.00 0.00; Al 1.41 0.62 -1.01; Al -0.39 -1.80 -0.24; Al -0.24 -0.09 1.85; Al -1.53 0.97 -0.62; Cu -2.58 -1.14 1.16; Cu -2.60 -1.24 -1.35; Cu -0.19 2.09 -2.46; Al 2.23 1.89 1.48; Al 0.59 3.21 -0.36; Cu -0.12 2.36 2.33; Al -1.07 -0.27 -3.15; Cu -0.95 -2.48 2.26; Al -2.58 1.44 1.91; Al 2.91 -1.99 -0.62; Al 1.40 -2.98 1.44; Cu 3.64 0.39 -0.01; Al 2.89 -0.77 2.13; Al 1.36 -1.89 -2.89; Cu -1.03 -2.73 -2.40; Cu 1.30 0.59 -3.53; Cu 1.35 0.80 3.49; Cu -1.69 3.56 -1.32; Cu -1.60 3.77 1.12; Al 0.51 -4.29 -0.98; Al 0.53 -1.52 4.14; Al 3.67 0.29 -2.62; Al -2.48 -0.97 3.69; Al 2.19 2.93 -2.90; Al -0.98 1.17 4.46; Al -2.54 2.43 -3.39; Al 0.70 4.69 1.80; Cu 2.85 -4.41 -0.04; Cu 0.52 -3.99 3.51; Al -3.41 -2.39 -3.40; Al -0.19 2.14 -4.98; Al 1.36 3.29 4.18; Al -0.19 4.56 -3.11; Cu 0.46 -4.20 -3.55; Cu 2.87 -0.65 4.68; Cu 2.79 -0.84 -4.75; Al -1.63 3.84 3.71; Al -1.04 -2.67 -4.95; Al 0.44 -0.53 -5.69; Al 3.66 1.68 4.13; Al 2.84 -3.12 4.11; Al -2.58 0.02 -5.31; Al 2.80 -4.49 -2.64; Al -0.85 5.86 -0.65; Al -1.80 -3.62 4.46; Al 2.79 1.62 -5.35; Al 1.37 0.89 6.04; Al 2.01 -5.58 2.15; Al 1.95 -3.17 -5.35; Al -0.96 -1.25 6.36; Al -1.72 6.19 1.95; Cu -2.46 2.70 5.85; Cu -2.55 2.49 -5.93; Cu -3.30 -2.11 5.84; Al 2.01 -6.77 -0.59; Cu -0.97 1.22 7.01; Cu -3.39 -2.32 -5.92; Al 0.54 -3.91 6.06; Cu -1.05 1.02 -7.09; Al 1.29 4.28 -5.70; Al -3.32 0.36 6.50; Al -0.13 3.55 6.39; Al 2.03 -1.79 6.79; Al -1.72 4.82 -5.30; Cu 2.03 -5.45 4.70; Cu 1.93 -5.65 -4.76; Al 2.79 -0.78 -7.30; Al 1.30 1.87 -7.58; Al 2.87 3.01 6.80; Al -1.90 -1.31 -7.72; Cu -1.81 -3.57 7.00; Al 0.46 -2.93 -7.57; Cu 0.54 -0.24 8.17; Cu -1.90 -3.78 -7.09; Cu 0.44 -0.47 -8.24; Al -1.05 3.49 -7.72; Al -2.47 5.16 6.50; Al -3.40 1.34 -8.03; Al 0.55 2.23 8.79; Al -0.29 -2.57 8.79; Al -2.45 2.78 8.40; Al 2.88 0.62 8.73; Al -3.30 -2.02 8.39; Al -1.81 0.11 9.13; Al 1.95 -5.58 -7.30; Cu 1.28 4.34 -8.24; Cu -0.31 -5.04 8.17; Cu 2.04 -1.71 9.34; Al -1.06 1.03 -9.64; Cu 1.94 -1.92 -9.40; Al 2.04 -4.18 8.73; Al 1.99 0.55 -9.96; Cu 2.79 2.88 -9.40; Cu 2.89 3.09 9.34; Al -0.97 4.92 9.13; Al -2.56 6.15 -8.03; Al -0.40 -1.62 -10.38; Al -1.91 -3.77 -9.64; Al -3.39 -1.06 -9.93; Al 0.55 -0.17 10.70; Al 0.44 3.18 -10.37; Al 1.14 -4.25 -9.96; Al -2.55 3.74 -9.93; Cu -3.31 1.65 10.54; Cu -3.37 1.42 -10.58; Al -0.97 2.53 10.98; Al -1.81 -2.27 10.98; Al 3.51 -0.67 11.19; Al -0.29 -4.98 10.69; Al 2.05 1.93 11.46; Cu -1.80 0.21 11.68; Al 1.21 -2.87 11.46; Cu -1.91 -0.13 -11.82; Al 0.52 0.76 -12.14; Al 1.94 -1.80 -11.93; Cu -2.53 6.22 -10.58; Cu -2.46 6.46 10.54; Al 2.78 3.00 -11.93; Al -1.88 2.31 -12.32; Al 2.66 -5.47 11.19; Cu -0.95 5.02 11.68; Cu -1.07 4.67 -11.82; Al -0.32 -4.05 -12.14; Cu -0.27 -1.33 12.73; Al -2.72 -2.49 -12.32; Cu -0.40 -1.60 -12.92; Al 3.44 0.37 -12.62; Cu 0.57 3.47 12.73; Cu 0.45 3.20 -12.92; Al -0.31 1.21 13.40; Al 1.96 -0.59 13.45; Al 2.59 -4.43 -12.62; Al -3.27 1.80 13.12; Al -1.15 -3.59 13.40; Al -2.52 -0.85 13.75; Cu 2.07 1.84 14.02; Cu 1.23 -2.97 14.02; Al -1.68 3.95 13.75; Al 1.12 -5.40 13.45; Al -2.43 6.60 13.12"}, "run_times": ["relaxations with the learned potential PET-MAD, which propose the guest's sites, 4 runs (96 to 144 atoms): 116 to 193 s each on 16 vCPUs (AMD EPYC, Intel Xeon).", "r²SCAN relaxation, 21 runs (96 to 145 atoms): 94 to 1,436 s each on 8 vCPUs (AMD EPYC, Intel Xeon).", "r²SCAN single point, with a search for lower electronic states, in the DFT code, 2 runs (96 to 97 atoms): 359 to 443 s each on 8 vCPUs (AMD EPYC).", "PBEsol stresses of the perfect crystal, for its lattice, in the DFT code (6 atoms): 51 s on 16 vCPUs (AMD EPYC).", "PBEsol single point, with a search for lower electronic states, in the DFT code, 2 runs (96 to 97 atoms): 176 to 186 s each on 8 vCPUs (AMD EPYC, Intel Xeon).", "RPBE stresses of the perfect crystal, for its lattice, in the DFT code (6 atoms): 49 s on 16 vCPUs (AMD EPYC).", "RPBE single point, with a search for lower electronic states, in the DFT code, 2 runs (96 to 97 atoms): 215 to 235 s each on 8 vCPUs (AMD EPYC).", "r²SCAN single point, with a search for lower electronic states, in the DFT code, 3 runs (144 to 145 atoms): 35 to 60 s each on one H200.", "r²SCAN single point, with a search for lower electronic states, in the DFT code, 6 runs (145 atoms): 494 to 589 s each on 16 vCPUs (AMD EPYC, Intel Xeon).", "PBEsol single point, with a search for lower electronic states, in the DFT code, 3 runs (145 atoms): 264 to 599 s each on 16 vCPUs (AMD EPYC, Intel Xeon).", "PBEsol single point, with a search for lower electronic states, in the DFT code, 2 runs (144 atoms): 21 to 31 s each on one H200.", "RPBE single point, with a search for lower electronic states, in the DFT code, 3 runs (145 atoms): 311 to 666 s each on 16 vCPUs (AMD EPYC, Intel Xeon).", "RPBE single point, with a search for lower electronic states, in the DFT code, 2 runs (144 atoms): 19 to 26 s each on one H200.", "r²SCAN single point, with a search for lower electronic states, in the DFT code (145 atoms): 49 s on one H100."]}